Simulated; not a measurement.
{"formula": "K2GeF6", "space_group": "P-3m1", "property": "Seebeck coefficient against doping and temperature", "of": {"carriers": "electrons"}, "method": {"name": "Boltzmann equation at a constant relaxation time, on r²SCAN's bands with spin–orbit coupling", "program": "The DFT code and BoltzTraP2 26.3.1", "known_error": "In our only tests with gaps over 1 eV in r²SCAN, on three oxides and TiCoSb, whose gaps reach 2.2 eV, it fell short of all 14 measured coefficients, typically by a third."}, "notes": ["BoltzTraP2 interpolated the bands from 66 k-points that symmetry leaves distinct, and misses further points near the edges by about 1 meV.", "Each mass is that of one parabolic band with as many electrons and the same conductivity or Seebeck coefficient.", "The values without an axis are for grains of all orientations side by side.", "While one sign of carrier conducts, the coefficient depends on how the relaxation time changes with energy, and not on its length. The second set of values has scattering in proportion to the density of states, which in doped crystals missed measurements by more, nearly always falling short, and sometimes had the wrong sign.", "The highest power factor is sought among the dopings of 10¹⁷ to 10²¹ per cm³ that give the coefficient the carriers' own sign, and leave the Fermi level within 0.5 eV of the gap.", "Doping only moves the Fermi level in the static crystal's bands, which is crude at 10²¹ per cm³. Phonon drag and polarons are left out, and whether the crystal can be so doped or so heated isn't calculated.", "The remaining notes are on the crystal's structure and ground state.", "The gap of a halide in r²SCAN is typically 25 to 35% too narrow, by our tests."], "values": {"net_doping_per_cm3": [1e+18, 1e+19, 1e+20, 1e+21], "seebeck_coefficient_microvolt_per_K": {"300 K": [-439, -246, -88, -21], "600 K": [-530, -333, -152, -41], "900 K": [-583, -386, -197, -61]}, "seebeck_coefficient_with_scattering_by_density_of_states_microvolt_per_K": {"300 K": [-389, -201, -59, -7], "600 K": [-480, -285, -111, -15], "900 K": [-532, -335, -150, -24]}, "seebeck_coefficient_by_axis_microvolt_per_K": {"a": {"300 K": [-440, -246, -88, -21], "600 K": [-530, -334, -152, -42], "900 K": [-584, -387, -198, -62]}, "c": {"300 K": [-439, -246, -87, -20], "600 K": [-529, -333, -151, -39], "900 K": [-582, -385, -196, -58]}}, "conductivity_over_relaxation_time_1e18_per_ohm_m_s": {"300 K": [0.042, 0.42, 4.1, 33], "600 K": [0.041, 0.41, 4.0, 32], "900 K": [0.039, 0.39, 3.8, 32]}, "conductivity_over_relaxation_time_by_axis_1e18_per_ohm_m_s": {"a": {"300 K": [0.044, 0.44, 4.2, 35], "600 K": [0.042, 0.42, 4.1, 34], "900 K": [0.041, 0.41, 4.0, 34]}, "c": {"300 K": [0.038, 0.38, 3.7, 29], "600 K": [0.037, 0.37, 3.6, 29], "900 K": [0.036, 0.35, 3.5, 28]}}, "fermi_level_above_the_conduction_band_bottom_eV": {"300 K": [-0.07, 0.0, 0.11, 0.49], "600 K": [-0.19, -0.07, 0.09, 0.48], "900 K": [-0.33, -0.15, 0.06, 0.47]}, "conductivity_mass_in_electron_masses": {"300 K": [0.67, 0.67, 0.69, 0.86], "600 K": [0.69, 0.69, 0.71, 0.87], "900 K": [0.72, 0.72, 0.74, 0.89]}, "seebeck_mass_in_electron_masses": {"300 K": [0.66, 0.66, 0.67, 0.69], "600 K": [0.66, 0.66, 0.67, 0.69], "900 K": [0.67, 0.67, 0.67, 0.69]}, "highest_power_factor_over_relaxation_time_1e10_W_per_m_K2_s": {"300 K": 3.4, "600 K": 9.2, "900 K": 16}, "doping_at_that_power_factor_per_cm3": {"300 K": 5e+19, "600 K": 1e+20, "900 K": 2e+20}, "seebeck_coefficient_at_that_power_factor_microvolt_per_K": {"300 K": -130, "600 K": -136, "900 K": -137}, "gap_of_these_bands_eV": 7.27}, "structure": {"cell": {"a": 5.61, "c": 4.614}, "sites": [["K", "2d", "1/3", "2/3", 0.2991], ["Ge", "1a", 0, 0, 0], ["F", "6i", 0.1539, 0.8461, 0.7805]], "relaxed_in": "r²SCAN", "starting_structure": "a measured one from the Crystallography Open Database"}, "ground_state": {"method": "r²SCAN", "program": "dft", "energy_above_hull_meV_per_atom": 0, "magnetic_order": "none"}, "notes_on_the_results": {"notes": ["The bands have a gap of 7.27 eV, against a gap of 7.27 eV without spin–orbit coupling.", "Within 0.3 eV of their bottom, the conduction bands have minima at Γ (one valley)."]}, "run_times": {"this_property": ["r²SCAN+SOC single point with band energies, 2 runs (9 atoms, 80 k-points, bands at 51 k-points): 8 to 9 s each on 16 vCPUs (AMD EPYC).", "BoltzTraP2, band interpolation and Boltzmann transport (9 atoms, 12 bands, 66 irreducible k-points): 6 s on 4 vCPUs (Intel Xeon).", "BoltzTraP2, band interpolation and search for valleys (9 atoms, 12 bands, 66 irreducible k-points): 2 s on 4 vCPUs (Intel Xeon).", "Together these used 5.1 vCPU-minutes."]}}